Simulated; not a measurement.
{"formula": "Sc12Ni6Bi", "space_group": "Im-3", "property": "orbital make-up of the electronic states", "method": {"name": "r²SCAN, with Löwdin's projections of the states", "program": "our DFT code", "known_error": "In our tests on 61 crystals, our DFT code and VASP agreed within 0.05 eV on a centre and 1 point on a share nine times in ten, but another choice of orbitals often changes a share by 10 to 60% of itself, and typically moves a centre by 0.1 eV, or by 0.3 for an early metal's d and 0.7 for a metal's p."}, "notes": ["Our DFT code projects the states on free atoms' orbitals, made orthogonal by Löwdin's method, and our own script averages over energy, so counts and shares are approximate.", "A shell's centre is the mean energy of the middle 80% of its filled states, over all its element's atoms, and its marks are the means around their 10% and 90% points. Its count includes its share of the bonds, so a formally empty shell has one too.", "Energies are from the Fermi level, and states are counted down to −12 eV, or −17 for Sc 3d, Bi 6s and Bi 6p. A shell may have gaps between its marks, so its centre is a mean and needn't be a level. Weight in a distant band can pull a mark far out, and the centre too.", "Densities of states are of both spins, and are converged to about 5%, except beside narrow peaks and in dips. Those at the Fermi level are averaged over about 0.1 eV, so beside a steep edge they take in its tail.", "The rest of the states lies in shells that aren't named, such as most elements' outer s, or in no orbital, as between the atoms. Most metals' empty p shells aren't projected on, so their neighbours' counts and shares take in part of that weight.", "The d shell of Sc is wide enough to take in part of the neighbours' states, so its weight in the filled states and at the Fermi level can be too high.", "These states are calculated without spin–orbit coupling, which would split Bi 6p."], "structure": {"cell": {"a": 9.055}, "sites": [["Sc", "24g", 0, 0.1896, 0.303], ["Ni", "12e", 0.131, 0, 0.5], ["Bi", "2a", 0, 0, 0]], "relaxed_in": "r²SCAN", "starting_structure": "a calculated one from the Alexandria database"}, "values": {"filled_shells": {"Sc 3d": {"electrons_per_atom": 1.9, "centre_eV": -1.48, "lower_mark_eV": -3.4, "upper_mark_eV": -0.1}, "Ni 3d": {"electrons_per_atom": 8.9, "centre_eV": -2.21, "lower_mark_eV": -3.0, "upper_mark_eV": -1.3}, "Bi 6s": {"electrons_per_atom": 1.7, "centre_eV": -11.69, "lower_mark_eV": -11.7, "upper_mark_eV": -9.8}, "Bi 6p": {"electrons_per_atom": 4.1, "centre_eV": -3.34, "lower_mark_eV": -4.4, "upper_mark_eV": -1.5}}, "states_at_the_fermi_level_per_eV_per_atom": 1.05, "mean_states_per_eV_per_atom_in_ranges_from_the_fermi_level": {"−1.5 to 0 eV": 0.8, "−0.3 to 0 eV": 1.26, "0 to 0.3 eV": 0.49, "0 to 1.5 eV": 1.0}, "shares_at_the_fermi_level_percent": {"Sc 3d": 69, "Ni 3d": 14, "Bi 6p": 1, "the rest": 16}, "states_at_the_fermi_level_per_eV_per_atom_of_its_element": {"Sc 3d": 1.15, "Ni 3d": 0.47, "Bi 6s": 0.014, "Bi 6p": 0.19}}, "ground_state": {"method": "r²SCAN", "program": "our DFT code", "energy_above_hull_meV_per_atom": 8, "magnetic_order": "none"}, "notes_on_the_results": {"notes": ["Within 1.5 eV of the Fermi level the density of states, per eV and atom and averaged over about 0.1 eV, is highest (1.82) at +1.00 eV. Within 1.5 eV of the Fermi level it is lowest (0.19) at +0.35 eV."]}, "run_times": {"this_property": ["Our DFT code, r²SCAN single point with density of states (19 atoms, 6×6×6 k-mesh, 10×10×10 k-mesh for the density of states): 34 s on 16 vCPUs (AMD EPYC)."]}}